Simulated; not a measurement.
{"formula": "Y2PtAu", "space_group": "P2_1/m", "property": "optical response and colour of a metal", "method": {"name": "r²SCAN", "program": "dft", "known_error": "In our tests on 21 metals, its reflectance near 633 nm missed the measured one by 4 percentage points in the median, but by 19 to 28 in copper, TiN and AuAl₂, and in an earlier test by 38 in VN."}, "notes": ["The spectrum is that of independent particles, without local fields or spin–orbit coupling. The free electrons' damping isn't calculated, but taken as 0.1 eV. The transitions between bands are smeared by 0.1 eV, and their lifetimes, which would smooth peaks and dips, are left out.", "A reflectance is a flat surface's at normal incidence, and the colour is that of its mirror reflection in daylight. They and ε are means over polarisations. The film is free-standing and has that mean ε, and the sunlight is AM1.5G. The sphere is far smaller than the wavelength, and a value for a range is a mean over photon energy. The dip is the lowest clear local minimum from 390 to 750 nm, and its place is only rough.", "r²SCAN puts the filled d bands of Au too high, so any transitions from them begin too low, in a true metal by some tenths of an eV.", "The lowest plasmon is taken as the first energy at which ε₁ rises through zero with an ε₂ under 2, or under 5 if that zero is sharp. The strongest peak of energy loss can lie far higher. Over 8 eV ε₁ often grazes zero, so the plasmon can be many eV wide, and another zero could have counted. Its energy hasn't been tested against measurement."], "caution": "The crystal's structure or ground state is in some doubt; see the notes after the results.", "structure": {"cell": {"a": 5.683, "b": 4.557, "c": 7.541, "beta": 109.91}, "sites": [["Y", "2e", 0.2174, 0.25, 0.4346], ["Y", "2e", 0.2317, 0.25, 0.9269], ["Pt", "2e", 0.671, 0.25, 0.2927], ["Au", "2e", 0.679, 0.25, 0.7928]], "relaxed_in": "r²SCAN", "starting_structure": "a calculated one from the Alexandria database"}, "values": {"unscreened_plasma_energy_of_free_electrons_eV": 4.0, "least_unscreened_plasma_energy_over_polarisations_eV": 3.24, "polarisation_of_plasmon_and_onset": "in the direction in which the crystal conducts best", "lowest_plasmon_eV": 12.17, "interband_onset_eV": null, "reflectance_percent": {"450 nm": 40, "550 nm": 43, "633 nm": 57, "650 nm": 59}, "permittivity_at_633_nm": {"ε1": -6.1, "ε2": 10}, "dip_in_reflectance": {"wavelength_nm": 390, "reflectance_percent": 37}, "interband_ε2": {"0.5 eV": 55, "0.75 eV": 55, "1 eV": 37, "1.25 eV": 27, "1.5 eV": 18, "2 eV": 9.4, "3 eV": 8.4, "5 eV": 6.6}, "plasmonic_quality_−ε1/ε2_at_633_nm": 0.61, "colour_CIELAB": {"L*": 74, "a*": 8, "b*": 7, "C*": 10}, "sunlight_absorbed_by_an_opaque_piece_percent": 40, "daylight_through_a_10_nm_film_percent": 44, "width_of_hyperbolic_range_eV": 0.0, "absorption_of_a_small_sphere_in_water_um2_per_um3": {"400 to 700 nm": 25, "700 to 1350 nm": 5.8}, "mean_interband_ε2_from_800_to_2500_nm": 37}, "ground_state": {"method": "r²SCAN", "program": "dft", "energy_above_hull_meV_per_atom": 0, "magnetic_order": "none"}, "notes_on_the_results": {"notes": ["The free electrons' plasma energy is 4.00 eV (4.5 along b, 4.2 along c and 3.2 perpendicular to the bc plane). The plasmon is given for light polarised in the direction in which the crystal conducts best. That polarisation's ε₁ first rises through zero at 2.18 eV, but with an ε₂ of 6.5 that is too damped to count as a plasmon. The lowest zero that is sharp, or has little loss, is the plasmon at 12.17 eV.", "Up to 8 eV, the mean ε₂ of the transitions between bands has a local peak of 8.4 at 4.6 eV. For light polarised in the direction in which the crystal conducts best, the ε₂ of the transitions between bands is already over 1 at 0.3 eV, the lowest energy that is looked at, so no onset is given. A clear window, in which it stays under 1 just above the plasmon, is looked for only where the plasmon lies under 5 eV.", "At 633 nm, by axis, ε is −8.0 + 11i perpendicular to the ab plane, −7.4 + 12i along a and −2.7 + 7.2i along b. Depending on the polarisation, the reflectance runs from 47 to 63%, a contrast of 16 points.", "The absorption of a small sphere of it in water has no strong, clear peak between 0.5 and 5 eV, but rises to 66 μm² per μm³ by 5 eV. The sphere's plasmon needs ε₁ near −3.5 and a small ε₂.", "From 2.18 eV to 3.69 eV, ε₁ is negative for one polarisation and positive for another, and that is the widest of several such stretches. But to count as hyperbolic it has to be larger in size than ε₂ in both, and no such range is 0.05 eV wide. Within that stretch it comes nearest at 2.31 eV, where ε is −2.5 + 9.0i at 3° from c and 1.8 + 6.7i along b.", "The remaining notes are on the crystal's structure and ground state.", "Learned potentials relaxed some other structures of this formula and put them higher, and DFT didn't calculate them, so one may still be lower."]}, "run_times": {"this_property": ["r²SCAN single point with independent-particle optics (8 atoms, 324 k-points, 142 bands, k·p interpolation between the k-points): 2.2 min on 4 vCPUs (AMD EPYC)."]}}